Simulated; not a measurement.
{"formula": "Sc2GeBr2", "space_group": "R-3m", "property": "Bader charges", "method": {"name": "r²SCAN+rVV10, with Bader's analysis of the density", "program": "our DFT code", "known_error": "In our tests on over 100 crystals, our DFT code's and VASP's mean charges of an element differed by 0.01 e in the median, and by about 0.3 e at most, in perchlorates, where our DFT code's match a calculation with all the electrons."}, "notes": ["A Bader charge is not an oxidation state: in a salt it's usually smaller, and in an alloy it also counts how the atoms share the space.", "Our own script averages the atoms' charges, and gives any maximum of the density on a bond between two like atoms of a non-metal or metalloid to those atoms."], "caution": "The crystal's structure or ground state is in some doubt; see the notes after the results.", "values": {"mean_charges_e": {"Sc": 1.67, "Ge": -1.88, "Br": -0.73}, "mean_basin_volumes_Å3": {"Sc": 11.4, "Ge": 30.4, "Br": 34.9}}, "structure": {"cell": {"a": 3.855, "c": 28.653}, "sites": [["Sc", "6c", 0, 0, 0.3861], ["Ge", "3a", 0, 0, 0], ["Br", "6c", 0, 0, 0.222]], "relaxed_in": "r²SCAN+rVV10", "starting_structure": "a calculated one, made by putting other elements into a structure from the Materials Project or the Crystallography Open Database and relaxing it with the learned potential PET-OMat"}, "ground_state": {"method": "r²SCAN+rVV10", "program": "our DFT code", "energy_above_hull_meV_per_atom": 0, "magnetic_order": "none"}, "notes_on_the_results": {"notes": ["The remaining notes are on the crystal's structure and ground state.", "In r²SCAN+rVV10, a gap as narrow as this crystal's is often half the real one, or less."]}, "run_times": {"this_property": ["Our DFT code, r²SCAN+rVV10 single point with Bader charges (5 atoms, 784 k-points): 16 s on 4 vCPUs (Intel Xeon)."]}}